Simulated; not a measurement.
{"formula": "TiCrPd14", "space_group": "P4/mmm", "property": "relaxed structure and formation energy", "method": {"name": "r²SCAN", "program": "dft", "known_error": "On magnetic metals in our tests, it missed measured formation enthalpies by 0.08 eV per atom and volumes by 2% on average. Its competing phases and elements may have used any of our builds. Put on one zero, their energies agreed within 0.13 meV per atom in nine of ten, but about one magnetic run in fifty ended in another state."}, "notes": ["A learned potential took the relaxation's first steps, and DFT finished it. No distortion of lower symmetry was looked for, except any that an order of spins or orbitals brings, so the crystal may be unstable against one.", "The hull is built from a list of measured and predicted phases of these elements, in the same method. Most of those were relaxed by a learned potential and then loosely by DFT, which in a few left the potential's cell as it was.", "In our tests the cohesive energies of 22 transition metals missed by 0.4 eV per atom on average, and a compound carries its elements' errors in proportion.", "The states at the Fermi level are averaged over about 0.1 eV.", "A label such as Pd1 counts that element's sites, in the structure's order.", "Our list of phases has no other structure of this formula, so none was compared.", "r²SCAN puts the magnetic metals Cr, Fe and Co too low in energy beside many of their compounds, so one that has been made can seem unstable, most of all where that element is among its competing phases. In our tests, the formation energies of CoSb, Co₂P, Zr₂Co, HfCo₂, FeGe, FeSi and Cr₃Si lay about 0.1 to 0.2 eV per atom above measured ones, but those of Pt's alloys with Cr or Fe (CrPt₃, FePt, FePt₃ and Fe₃Pt) lay about as far below.", "r²SCAN can give a metal moments that are too large, or that the real one lacks, and can choose the wrong order."], "values": {"formation_energy_eV_per_atom": -0.226, "energy_above_hull_meV_per_atom": 17, "cohesive_energy_eV_per_atom": 4.32, "band_gap_eV": 0.0, "states_at_fermi_level_per_eV_per_atom": 1.12, "unenhanced_sommerfeld_coefficient_mJ_per_K2_per_mol_of_atoms": 2.64, "density_g_per_cm3": 11.12, "volume_Å3_per_atom": 14.84, "magnetic_order": "antiferromagnetic", "kind_of_order_is_decided_in_this_method": true, "net_moment_μB_per_formula_unit": 0.0, "dimensions_of_bonding": 3, "is_polar": false, "nearest_neighbours_Å": {"Ti–Pd": 2.71, "Pd–Pd": 2.72, "Cr–Pd": 2.73}, "neighbours": {"Ti": "12 Pd (8 at 2.71 and 4 at 2.76 Å) [cuboctahedron]", "Cr": "12 Pd (8 at 2.73 and 4 at 2.76 Å) [cuboctahedron]", "Pd1, Pd2 and Pd3": "12 Pd at 2.76 to 2.80 Å [cuboctahedron]", "Pd4": "8 Pd at 2.72 Å, 2 Ti at 2.76 Å and 2 Cr at 2.76 Å [cuboctahedron]", "Pd5": "1 Ti at 2.71 Å, 10 Pd at 2.72 to 2.80 Å and 1 Cr at 2.73 Å [cuboctahedron]"}, "shortest_distances_of_other_pairs_Å": {"Ti–Cr": 3.9}, "lowest_mixture_of_other_formulas": [{"formula": "TiPd8", "space_group": "I4/mmm", "share_of_atoms": 0.562, "formation_energy_eV_per_atom": -0.357, "structure_is_by_analogy": true}, {"formula": "CrPd8", "space_group": "I4/mmm", "share_of_atoms": 0.338, "formation_energy_eV_per_atom": -0.078, "structure_is_from": "OQMD"}, {"formula": "CrPd3", "space_group": "Pm-3m", "share_of_atoms": 0.1, "formation_energy_eV_per_atom": -0.161, "structure_is_from": "the Materials Project"}], "energy_above_that_mixture_meV_per_atom": 17}, "structure": {"cell": {"a": 5.518, "c": 7.796}, "sites": [["Ti", "1a", 0, 0, 0], ["Cr", "1c", 0.5, 0.5, 0], ["Pd", "1b", 0, 0, 0.5], ["Pd", "1d", 0.5, 0.5, 0.5], ["Pd", "2e", 0, 0.5, 0.5], ["Pd", "2f", 0, 0.5, 0], ["Pd", "8r", 0.2487, 0.2487, 0.2432]], "relaxed_in": "r²SCAN", "before_relaxation": {"source": "a calculated one from the Alexandria database", "space_group": "P4/mmm", "cell": {"a": 5.573, "c": 7.835}, "sites": [["Ti", "1a", 0, 0, 0], ["Cr", "1c", 0.5, 0.5, 0], ["Pd", "1b", 0, 0, 0.5], ["Pd", "1d", 0.5, 0.5, 0.5], ["Pd", "2e", 0, 0.5, 0.5], ["Pd", "2f", 0, 0.5, 0], ["Pd", "8r", 0.2494, 0.2494, 0.2426]]}}, "notes_on_the_results": {"notes": ["The formation energy is relative to ω-Ti (lower in r²SCAN than its usual form), antiferromagnetic bcc Cr and fcc Pd (ferromagnetic in r²SCAN, unlike the real metal; the moments lower that metal by about 10 meV per Pd atom)."]}, "run_times": {"relaxation_and_ground_state": ["The learned potential PET-OMat, first guess at the structure, which DFT may not use (16 atoms): 10 s on 4 vCPUs (Intel Xeon).", "r²SCAN single point, 3 runs (16 atoms, spin-polarised): from 27 s (36 k-points) to 42 s (200 k-points, light settings) on 4 vCPUs (Intel Xeon), summing to 1.8 min.", "r²SCAN single point, 10 runs (spin-polarised): from 14 s (16 atoms, 245 k-points, light settings) to 71 s (32 atoms, 324 k-points) on 16 vCPUs (Intel Xeon), summing to 5.7 min.", "r²SCAN relaxation (16 atoms, 150 k-points, spin-polarised, 4 steps): 21 s on 16 vCPUs (Intel Xeon).", "r²SCAN single point with band energies (32 atoms, 324 k-points, bands at 69 k-points, spin-polarised): 1.7 min on 16 vCPUs (Intel Xeon).", "Together these used 2.2 vCPU-hours."]}}